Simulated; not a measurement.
{"formula": "SrCdPF", "space_group": "P4/nmm", "property": "relaxed structure and formation energy", "method": {"name": "r²SCAN", "program": "dft", "known_error": "On compounds other than oxides and halides in our tests, it missed measured formation enthalpies by 0.06 eV per atom and volumes by 1.6% on average. Its competing phases and elements may have used any of our builds. Put on one zero, their energies agreed within 0.13 meV per atom in nine of ten, but about one magnetic run in fifty ended in another state."}, "notes": ["A learned potential took the relaxation's first steps, and DFT finished it. No distortion of lower symmetry was looked for, except any that an order of spins or orbitals brings, so the crystal may be unstable against one.", "The hull is built from a list of measured and predicted phases of these elements, in the same method. Most of those were relaxed by a learned potential and then loosely by DFT, which in a few left the potential's cell as it was.", "The formation energy is relative to fcc Sr (ferromagnetic in r²SCAN, unlike the real metal; the moments lower that metal by about 8 meV per Sr atom), hcp Cd, black P (measured enthalpies usually start from red P or else from white P, which lies higher) and F₂ molecules.", "Our list of phases has no other structure of this formula, so none was compared.", "The gap in r²SCAN is typically 20 to 30% too narrow, by our tests."], "values": {"formation_energy_eV_per_atom": -2.021, "energy_above_hull_meV_per_atom": 39, "cohesive_energy_eV_per_atom": 3.8, "band_gap_eV": 1.71, "gap_is_direct": true, "least_direct_gap_eV": 1.71, "density_g_per_cm3": 5.13, "volume_Å3_per_atom": 20.24, "magnetic_order": "none", "dimensions_of_bonding": 3, "is_polar": false, "nearest_neighbours_Å": {"Sr–F": 2.5, "Cd–P": 2.69}, "neighbours": {"Sr": "4 F at 2.50 Å and 4 P at 3.36 Å", "Cd": "4 P at 2.69 Å and 4 Cd at 2.98 Å [CdP₄ tetrahedron, angles 103 to 113°]", "P": "4 Cd at 2.69 Å and 4 Sr at 3.36 Å", "F": "4 Sr at 2.50 Å"}, "shortest_distances_of_other_pairs_Å": {"Sr–Cd": 3.84}, "lowest_mixture_of_other_formulas": [{"formula": "SrCd2P2", "space_group": "P-3m1", "share_of_atoms": 0.625, "formation_energy_eV_per_atom": -0.752, "structure_is_from": "the Materials Project"}, {"formula": "SrF2", "space_group": "Fm-3m", "share_of_atoms": 0.375, "formation_energy_eV_per_atom": -4.24, "structure_is_from": "the Materials Project"}], "energy_above_that_mixture_meV_per_atom": 39}, "structure": {"origin_choice": 2, "cell": {"a": 4.219, "c": 9.098}, "sites": [["Sr", "2c", 0.25, 0.25, 0.3532], ["Cd", "2a", 0.75, 0.25, 0], ["P", "2c", 0.25, 0.25, 0.8163], ["F", "2b", 0.75, 0.25, 0.5]], "relaxed_in": "r²SCAN", "before_relaxation": {"source": "a calculated one from the Alexandria database", "space_group": "P4/nmm", "origin_choice": 2, "cell": {"a": 4.255, "c": 9.173}, "sites": [["Sr", "2c", 0.25, 0.25, 0.3515], ["Cd", "2a", 0.75, 0.25, 0], ["P", "2c", 0.25, 0.25, 0.8159], ["F", "2b", 0.75, 0.25, 0.5]]}}, "notes_on_the_results": {"notes": ["Through its 4 P and 4 F, Sr shares faces with 4 Sr, edges with 4 Sr and 4 Cd, and corners with 4 Sr and 8 Cd. Through its 4 P, Cd shares edges with 4 Sr and 4 Cd, and corners with 8 Sr and 4 Cd (Cd–P–Cd 103°).", "No moments survive from a start with parallel spins.", "The band gap is direct, at Γ."]}, "run_times": {"relaxation_and_ground_state": ["The learned potential PET-MAD, first guess at the structure, which DFT may not use (8 atoms): 11 s on 4 vCPUs (Intel Xeon).", "r²SCAN single point, 2 runs (8 atoms): 9 s (256 k-points) and 11 s (64 k-points, spin-polarised) on 4 vCPUs (Intel Xeon).", "r²SCAN relaxation (8 atoms, 64 k-points, 4 steps): 6 s on 4 vCPUs (AMD EPYC).", "r²SCAN single point with band energies, 2 runs (8 atoms, 64 k-points): 10 s (bands at 3 k-points) and 11 s (bands at 58 k-points) on 4 vCPUs (Intel Xeon).", "Together these used 3.9 vCPU-minutes."]}}